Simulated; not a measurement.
{"subject": "4H-SiC with Ga on 0.781% of the C sites (3.8×10²⁰ cm⁻³)", "series": ["Dopants on 0.781% of the C sites of 4H-SiC (3.8×10²⁰ cm⁻³)", "Ga on C in 4H-SiC"], "host": {"name": "4H-SiC", "space_group": "P6_3mc", "conventional_vectors_ang": {"a": [1.539, -2.665, 0.0], "b": [-3.078, 0.0, 0.0], "c": [0.0, 0.0, -10.077]}, "about": "Its lattice was relaxed beforehand in our DFT code, with r²SCAN.", "conduction_edge_at": "M", "valence_edge_at": "Γ"}, "cell": {"about": "One neutral dopant in a periodic cell with the undoped lattice, so the dopants form an ordered array, all of them substitutional, with no pairs, clusters or compensating defects. It doesn't show whether so much can be dissolved, or how much of it would be active in a real sample. In particular, one neutral dopant can't form a negative DX centre by taking another's electron.", "formula": "Si128C127Ga", "nearest_dopants_apart_ang": 12.3, "vectors_ang": [[12.311, 0.0, 0.0], [-6.156, 10.662, 0.0], [0.0, 0.0, 20.154]]}, "structure": {"method": "r²SCAN in VASP 6.6.1 (our patched build), on a k-mesh of 3×3×3, through Γ, with our own optimiser. PBEsol first relaxed 12 starts with no symmetry in a cell of 72 atoms: the dopant on each of the 2 distinct sites, and on the best one or two, with its neighbours moved out or in, with a bond broken in either of two ways, and shaken. r²SCAN then relaxed the lowest few there, each with the symmetry that it nearly had, and the best once more with no symmetry and a bond stretched. The lowest, and up to three others that might be lower at this concentration, were then relaxed in this cell. A form with less symmetry is taken only if it's lower by about 0.03 eV. In r²SCAN, a dopant whose valence differs from the replaced atom's began with a moment, and unless one is given lost it, or was lower without it. A hybrid's own relaxation, which wasn't run, might trap a carrier that this leaves free.", "site": "C 2a, beside 4 Si (quasi-cubic)", "point_group": "3m", "keeps_the_site's_symmetry": true, "dopant's_move_ang": 0.05, "bonds_ang": ["Si 2.142", "Si 2.175", "Si 2.175", "Si 2.175"], "moment_bohr_magnetons": 1.0, "the_replaced_atom's_bonds_ang": ["Si 1.886", "Si 1.886", "Si 1.886", "Si 1.889"], "atoms_near_the_dopant_ang": ["Ga 0.000 0.000 0.000", "Si 0.000 0.000 -2.142", "Si -1.754 -1.013 0.792", "Si 1.754 -1.013 0.792", "Si 0.000 2.026 0.792", "C -1.574 2.718 0.046", "C 1.567 -2.722 0.046", "C 3.141 0.004 0.046", "C 1.574 2.718 0.046", "C -3.141 0.004 0.046", "C -1.567 -2.722 0.046", "C 0.000 -1.829 -2.558", "C -1.584 0.915 -2.558", "C 1.584 0.915 -2.558", "Si 0.000 0.000 3.183", "C -1.584 -0.915 2.652", "C 1.584 -0.915 2.652", "C 0.000 1.829 2.652", "Si -1.539 2.664 -1.854", "Si 1.538 -2.665 -1.854", "Si 3.077 0.001 -1.854", "Si 1.539 2.664 -1.854", "Si -3.077 0.001 -1.854", "Si -1.538 -2.665 -1.854", "Si -3.082 1.779 0.691", "Si 0.000 -3.558 0.691", "Si 3.082 1.779 0.691"], "other_forms": [{"energy_over_it_eV": 0.0, "site": "C 2b, beside 4 Si (hexagonal)", "point_group": "3m", "keeps_the_site's_symmetry": true, "dopant's_move_ang": 0.03, "bonds_ang": ["Si 2.158", "Si 2.173", "Si 2.173", "Si 2.173"], "moment_bohr_magnetons": 1.0}], "notes": ["Another site or form lies close, and the other methods might prefer it."]}, "lattice_strain": {"method": "r²SCAN in VASP 6.6.1 (our patched build): the doped cell's stress, less the undoped cell's and corrected for the plane waves' cutoff and the forces left on its atoms, over the host's stiffness. This is the strain that would free the cell, to first order, averaged over the dopant's orientations. It includes the free carriers' own effect. The bands below are at the undoped lattice, and the gap's further change is the undoped host's under this strain, in r²SCAN.", "known_error": "Against measured lattices, for 17 dopants in Si, Ge, diamond, GaAs, GaSb and two oxides, the median error in the strain over the dopants' density was 0.25 Å³, or 9%, with every sign right, which passed our check. In those oxides, Nb's in SrTiO₃ was 1% too large, and Sn's in In₂O₃ 37% too small. It has no layered host.", "mean_linear_strain_percent": 0.211, "by_axis_percent": {"across c": 0.183, "along c": 0.266}, "linear_strain_over_the_dopants'_density_ang3": 5.57, "gap's_further_change_eV": -0.008}, "bands": {"method": "Each method is a self-consistent run in VASP 6.6.1 (our patched build) on the structure above, with a Gaussian smearing of 0.08 eV and no spin–orbit coupling. Our own script unfolds its orbitals by projecting them on the host's Bloch states. A doped cell's band edge is where most of the weight of the host's edge state has gone, so the dopant's own states may lie in the gap beyond it. Where the dopant splits degenerate states, an edge or valley is the mean of those that fold onto one k-point of the cell. Changes are from the same cell with no dopant, and an edge's own shift is against the mean potential at the cores of the host's atoms beyond the dopant's neighbours. A share on an atom is that of the weight within all the atoms' spheres. Carriers count as free where over half of their orbital (or 35%, if that gives a whole number of them) lies on the host's few states nearest the edge, or nearly all on its nearest dozen, and the edge itself holds some. Two filled orbitals that share one such state evenly count as one. The plane waves reach 430 eV, with the PAW files C_GW, Ga_d_GW and Si_GW. The array folds host states near the valence edge onto each other, and the dopant's self-consistent potential mixes them. The scattering potential is the root-mean-square matrix element between those that first become nearly level, about 0.06 eV from the edge and 0.31 Å⁻¹ apart, times the cell's volume. Where a second band is nearly level at the same wavevector, the mean includes the element with it too, which may be zero by symmetry. In the Born approximation the rate of scattering between them goes as its square. It isn't a mobility, and says nothing of scattering between other states. It's left out where the dopant mixes them strongly with further levels. Levels are from the doped cell's valence edge, and their ranges are over the k-points that were run. The dopant's own are the states with over a quarter of their weight on it, within the energies that were looked at.", "known_error": "Which of a dopant's carriers are bound, and its own levels, weren't checked against measurements, and one dopant in a cell can't be a mixture of charge states. Mo on 6.25% of In₂O₃'s In sites has no free electrons here in HSE06, though measured Mo-doped films have 2 to 5×10²⁰ cm⁻³. In our tests on F in ZnO and Al in Si, a cutoff of 620 eV with finer grids moved the meta-GGAs' change of gap, Fermi level and mass by at most 1%. For Al in 54 atoms of Si, a finer k-mesh moved HSE06's by 3%, 1% and under 1%. The array's shape matters. For 147 dopants in two shapes of cell, scaled to one concentration, r²SCAN's change of gap differed by a median of 0.012 eV (28% of it), and for one in ten by over 0.04 eV, or more than its own size.", "r²SCAN, a meta-GGA": {"k_mesh": "3×3×3, through Γ", "spin": "It was started with a moment, and the array's moments are all parallel. An edge's level is the two spins' mean.", "outcome": "It gives no free carriers to the host's bands. The Fermi level lies in a partly filled band of the dopant's own making.", "moment_bohr_magnetons": {"cell": 1.0, "in_the_dopant's_sphere": 0.22, "in_its_neighbours'": 0.17}, "undoped_gap_eV": 2.605, "gap_change_eV": 0.06, "conduction_edge": {"shift_eV": 0.016, "weight_kept_percent": 98, "on_the_dopant_percent": 0.8, "minority_spin_over_majority_eV": 0.005}, "valence_edge": {"shift_eV": -0.044, "weight_kept_percent": 85, "on_the_dopant_percent": 0.4, "split_in_the_majority_spin_between": [{"shift_eV": -0.046, "weight_percent": 85}, {"shift_eV": 0.897, "weight_percent": 8}], "minority_spin_over_majority_eV": 0.005}, "valence_band_at_the_level_that_one_hole_for_each_dopant_would_reach": {"slope_over_the_undoped_band's": 0.99, "at_each_pair_of_k_points": [0.98, 0.99], "with_only_the_seven_nearest_put_down_to_the_array": 0.99, "with_the_array's_own_slowing": 0.86, "weight_kept_percent": 83, "on_the_dopant_percent": 0.2, "on_the_replaced_atom_when_undoped_percent": 0.6}, "impurity_bands_in_the_gap": [{"spin": "majority", "mean_eV": 0.72, "range_eV": [0.54, 0.94], "filled_percent": 100, "on_the_dopant_percent": 29, "on_its_neighbours_percent": 24, "can_hold_electrons": 3}, {"spin": "minority", "mean_eV": 1.0, "range_eV": [0.76, 1.31], "filled_percent": 67, "on_the_dopant_percent": 31, "on_its_neighbours_percent": 25, "can_hold_electrons": 3}], "dopant's_own_levels": [{"shell": "p", "lies": "in the gap", "spin": "majority", "mean_eV": 0.72, "range_eV": [0.55, 0.94], "filled_percent": 100, "on_the_dopant_percent": 30}, {"shell": "p", "lies": "in the gap", "spin": "minority", "mean_eV": 0.99, "range_eV": [0.77, 1.31], "filled_percent": 68, "on_the_dopant_percent": 31}], "energies_looked_at_eV": [-1.2, 5.7]}, "TASK, a meta-GGA made for band gaps": {"k_mesh": "3×3×3, through Γ", "spin": "It was started with a moment, and the array's moments are all parallel. An edge's level is the two spins' mean.", "outcome": "It gives no free carriers to the host's bands. The Fermi level lies in a partly filled band of the dopant's own making.", "moment_bohr_magnetons": {"cell": 1.0, "in_the_dopant's_sphere": 0.24, "in_its_neighbours'": 0.17}, "undoped_gap_eV": 2.955, "gap_change_eV": 0.061, "conduction_edge": {"shift_eV": 0.016, "weight_kept_percent": 98, "on_the_dopant_percent": 0.8, "minority_spin_over_majority_eV": 0.006}, "valence_edge": {"shift_eV": -0.045, "weight_kept_percent": 86, "on_the_dopant_percent": 0.4, "split_in_the_majority_spin_between": [{"shift_eV": -0.048, "weight_percent": 86}, {"shift_eV": 0.968, "weight_percent": 8}], "minority_spin_over_majority_eV": 0.006}, "valence_band_at_the_level_that_one_hole_for_each_dopant_would_reach": {"slope_over_the_undoped_band's": 0.98, "at_each_pair_of_k_points": [0.98, 0.99], "with_only_the_seven_nearest_put_down_to_the_array": 0.98, "with_the_array's_own_slowing": 0.86, "weight_kept_percent": 83, "on_the_dopant_percent": 0.2, "on_the_replaced_atom_when_undoped_percent": 0.6}, "impurity_bands_in_the_gap": [{"spin": "majority", "mean_eV": 0.78, "range_eV": [0.6, 1.01], "filled_percent": 100, "on_the_dopant_percent": 30, "on_its_neighbours_percent": 23, "can_hold_electrons": 3}, {"spin": "minority", "mean_eV": 1.1, "range_eV": [0.85, 1.42], "filled_percent": 67, "on_the_dopant_percent": 31, "on_its_neighbours_percent": 25, "can_hold_electrons": 3}], "dopant's_own_levels": [{"shell": "p", "lies": "in the gap", "spin": "majority", "mean_eV": 0.78, "range_eV": [0.61, 1.01], "filled_percent": 100, "on_the_dopant_percent": 30}, {"shell": "p", "lies": "in the gap", "spin": "minority", "mean_eV": 1.09, "range_eV": [0.86, 1.42], "filled_percent": 68, "on_the_dopant_percent": 31}], "energies_looked_at_eV": [-1.2, 6.3]}, "LAK, a meta-GGA made for gaps and bonding": {"k_mesh": "3×3×3, through Γ", "spin": "It was started with a moment, and the array's moments are all parallel. An edge's level is the two spins' mean.", "outcome": "It gives no free carriers to the host's bands. The Fermi level lies in a partly filled band of the dopant's own making.", "moment_bohr_magnetons": {"cell": 1.0, "in_the_dopant's_sphere": 0.25, "in_its_neighbours'": 0.17}, "undoped_gap_eV": 3.008, "gap_change_eV": 0.056, "conduction_edge": {"shift_eV": 0.012, "weight_kept_percent": 98, "on_the_dopant_percent": 0.8, "minority_spin_over_majority_eV": 0.006}, "valence_edge": {"shift_eV": -0.044, "weight_kept_percent": 86, "on_the_dopant_percent": 0.4, "split_in_the_majority_spin_between": [{"shift_eV": -0.047, "weight_percent": 86}, {"shift_eV": 0.933, "weight_percent": 8}], "minority_spin_over_majority_eV": 0.006}, "valence_band_at_the_level_that_one_hole_for_each_dopant_would_reach": {"slope_over_the_undoped_band's": 0.98, "at_each_pair_of_k_points": [0.98, 0.99], "with_only_the_seven_nearest_put_down_to_the_array": 0.99, "with_the_array's_own_slowing": 0.86, "weight_kept_percent": 83, "on_the_dopant_percent": 0.2, "on_the_replaced_atom_when_undoped_percent": 0.6}, "impurity_bands_in_the_gap": [{"spin": "majority", "mean_eV": 0.78, "range_eV": [0.59, 0.98], "filled_percent": 100, "on_the_dopant_percent": 30, "on_its_neighbours_percent": 24, "can_hold_electrons": 3}, {"spin": "minority", "mean_eV": 0.87, "range_eV": [0.84, 0.89], "filled_percent": 100, "on_the_dopant_percent": 32, "on_its_neighbours_percent": 25, "can_hold_electrons": 1}, {"spin": "minority", "mean_eV": 1.23, "range_eV": [1.04, 1.43], "filled_percent": 50, "on_the_dopant_percent": 30, "on_its_neighbours_percent": 27, "can_hold_electrons": 2}], "dopant's_own_levels": [{"shell": "p", "lies": "in the gap", "spin": "majority", "mean_eV": 0.77, "range_eV": [0.59, 0.98], "filled_percent": 100, "on_the_dopant_percent": 30}, {"shell": "p", "lies": "in the gap", "spin": "minority", "mean_eV": 1.1, "range_eV": [0.85, 1.43], "filled_percent": 68, "on_the_dopant_percent": 31}], "energies_looked_at_eV": [-1.2, 6.1]}, "no_result": {"HSE06": "It wasn't run in this cell."}}, "run_times": ["PBEsol relaxation of a doped cell in VASP, 12 runs (72 atoms): 171 to 439 s each on 8 vCPUs (AMD EPYC, Intel Xeon).", "r²SCAN relaxation of a doped cell in VASP, 10 runs (72 to 256 atoms): 657 to 22,791 s each on 32 vCPUs (AMD EPYC, Intel Xeon).", "a relaxation of a doped cell in VASP, with no result as it passed its time limit: 43,204 s on 32 vCPUs (AMD EPYC).", "r²SCAN bands of the doped cell in VASP (256 atoms): 6,099 s on 32 vCPUs (AMD EPYC).", "r²SCAN bands of the undoped cell in VASP (256 atoms): 3,751 s on 32 vCPUs (AMD EPYC).", "TASK bands of the doped cell in VASP (256 atoms): 8,053 s on 32 vCPUs (AMD EPYC).", "TASK bands of the undoped cell in VASP (256 atoms): 2,462 s on 32 vCPUs (AMD EPYC).", "LAK bands of the doped cell in VASP (256 atoms): 8,266 s on 32 vCPUs (AMD EPYC).", "LAK bands of the undoped cell in VASP (256 atoms): 3,031 s on 32 vCPUs (AMD EPYC).", "r²SCAN stress of the doped cell in VASP (256 atoms): 6,544 s on 32 vCPUs (AMD EPYC).", "r²SCAN stress of the undoped cell in VASP (256 atoms): 3,316 s on 32 vCPUs (AMD EPYC)."]}